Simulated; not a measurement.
{"formula": "Ta4AlC2S", "space_group": "P-6m2", "property": "Bader charges", "method": {"name": "r²SCAN, with Bader's analysis of the density", "program": "our DFT code", "known_error": "In our tests on over 100 crystals, our DFT code's and VASP's mean charges of an element differed by 0.01 e in the median, and by about 0.3 e at most, in perchlorates, where our DFT code's match a calculation with all the electrons."}, "notes": ["Sites are numbered by element in the order of the structure's list, and are given only where an element's atoms differ by 0.05 e or more.", "A Bader charge is not an oxidation state: in a salt it's usually smaller, and in an alloy it also counts how the atoms share the space.", "Our own script averages the atoms' charges, and gives any maximum of the density on a bond between two like atoms of a non-metal or metalloid to those atoms.", "Electrons between the atoms, as in an electride, count as an atom's unless the density has a maximum there.", "The values leave out spin–orbit coupling."], "values": {"mean_charges_e": {"Ta": 1.39, "Al": -0.18, "C": -2.02, "S": -1.32}, "charges_of_unlike_sites_e": {"Ta1": 1.66, "Ta2": 1.11}, "mean_basin_volumes_Å3": {"Ta": 13.6, "Al": 17.5, "C": 11.1, "S": 17.6}}, "structure": {"cell": {"a": 3.182, "c": 12.731}, "sites": [["Ta", "2g", 0, 0, 0.3577], ["Ta", "2h", "1/3", "2/3", 0.173], ["Al", "1a", 0, 0, 0], ["C", "2i", "2/3", "1/3", 0.2645], ["S", "1d", "1/3", "2/3", 0.5]], "relaxed_in": "r²SCAN", "starting_structure": "a calculated one from the Open Quantum Materials Database"}, "ground_state": {"method": "r²SCAN", "program": "our DFT code", "energy_above_hull_meV_per_atom": 124, "magnetic_order": "none"}, "run_times": {"this_property": ["Our DFT code, r²SCAN single point with Bader charges (8 atoms, 1,024 k-points): 36 s on 4 vCPUs (AMD EPYC)."]}}